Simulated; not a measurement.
{"material": "amorphous GeO₂ on monolayer WS₂", "family": "amorphous insulators on monolayer channels", "design": {"channel": "WS2", "host": "Ge", "guest": null, "share": 0.3, "nitrogen": 0}, "what": "one periodic stack of amorphous GeO₂ and monolayer WS₂, with two interfaces", "formula": "W12Ge42H8O88S24", "method": "A stack is periodic, with one perfect trigonal prismatic sheet of 12 formula units between the two faces of a film of the insulator. The film was melted and quenched alone by the learned potential PET-MAD, with every mass set to 25 u, and four hydrogens on each face, which extra anions balance (two H₂O in an oxide). Restraints kept it within 21 Å, the anions apart, and each hydrogen on an anion near its face. That potential, with D3's dispersion, laid the sheet on the film and set the stack's height. Then r²SCAN+rVV10 relaxed its atoms for up to about eight steps at Γ, and r²SCAN at one other k-point lined up the sheet and the film's middle by the potentials at their atoms. The insulator's edges are medians over 6 cells of the glass alone, which PET-MAD quenched and r²SCAN relaxed. They are from PBE0 with 1/ε∞ of exact exchange, in one snapshot of PET-MAD's zero-point and 300 K vibrations. The sheet is cut from the 2H crystal, as r²SCAN+rVV10 relaxes that. Its edges are the free sheet's in HSE06, each moved as spin–orbit coupling moves r²SCAN's. The code is our DFT code, but for the crystal, the spin–orbit shifts and the glass's ε∞, which are VASP's.", "check_against_measurements": {"summary": "This method failed its check, against 20 barriers for holes by photoemission on MoS₂ and WS₂ of one or more layers. A change of insulator was 1.31 eV off (root mean square), where 0.5 was allowed and predicting no change gives 1.28. The values were 1.0 eV off, and the worst, one each of TiO₂ and ZnO, 2.5 eV. Three changes of channel on silica were 0.95 eV off, against 0.57. Six conduction edges by internal photoemission were from 0.4 eV too low to 1.4 eV too high. These figures are from before hydrogen was tethered to the anions in the melt. The channel's gap, which the barrier for electrons subtracts, is unchecked, as are the density, the permittivity and the bonds.", "properties": {}}, "caveats": ["The barriers rest on the dipoles of the film's faces, which the potential and the assumed amount of hydrogen set, and the standard errors leave that out. The potential feels no long-range field, and nothing keeps a film unpolarised. So a stack's barriers are for the film's middle, between faces whose own can differ by 2 eV. An insulator that is grown on a sheet may meet it quite differently, and its screening of the sheet's gap isn't included.", "A stack has a gap if r²SCAN gives it over 0.3 eV at its one k-point. The others are averaged in, and the mean is unsound if they are the majority.", "By our own rule, a cell is partly crystallised if its cations' strongest Bragg peak is over half a perfect crystal's. Glassy ones have 0.15 to 0.4 of it, and some lie between.", "The hybrid's gaps of these glasses can miss those of real films by about 2 eV either way. Silica's is 9.9 eV against a measured 8.9 (Afanas'ev and Stesmans, 2000).", "The quick quench leaves defects in some films, such as molecules of water, or silicon with under four anions."], "this_stack": {"electron_barrier_ev": -0.127, "hole_barrier_ev": 4.682, "r2scan_gap_at_one_k_point_ev": 1.368}, "mean_of_all_stacks": {"electron_barrier_ev": 0.341, "hole_barrier_ev": 4.214, "percent_with_a_gap": 100.0}, "partly_crystallised": false, "strongest_bragg_peak_of_the_cations": 0.199, "closest_pair_across_without_hydrogen": {"atoms": "S–O", "angstrom": 2.87}, "hydrogens_on_no_anion": 0, "quench_ps": 15.0, "structure_from_learned_potential": {"lattice_angstrom": [[10.97, 0.0, 0.0], [-5.485, 9.5, 0.0], [0.0, 0.0, 27.109]], "sites_fractional": [["W", 0.1572, 0.6726, 0.0547], ["S", 0.8236, 0.3402, 0.9976], ["S", 0.8239, 0.3385, 0.1126], ["W", 0.3234, 0.0055, 0.0542], ["S", 0.9893, 0.6718, 0.9975], ["S", 0.9912, 0.6725, 0.113], ["W", 0.1567, 0.1723, 0.0544], ["S", 0.8231, 0.8366, 0.9983], ["S", 0.8247, 0.8418, 0.1129], ["W", 0.3235, 0.5066, 0.0545], ["S", 0.9904, 0.1727, 0.9969], ["S", 0.9901, 0.173, 0.1115], ["W", 0.4902, 0.8396, 0.0547], ["S", 0.1568, 0.5058, 0.9968], ["S", 0.1567, 0.5056, 0.1123], ["W", 0.4894, 0.3388, 0.0549], ["S", 0.1552, 0.0047, 0.9969], ["S", 0.1577, 0.0068, 0.1121], ["W", 0.6569, 0.6736, 0.0562], ["S", 0.3237, 0.3396, 0.9969], ["S", 0.3226, 0.3395, 0.112], ["W", 0.8234, 0.0055, 0.0544], ["S", 0.4915, 0.6729, 0.9974], ["S", 0.4887, 0.6731, 0.1129], ["W", 0.6568, 0.1726, 0.0547], ["S", 0.3237, 0.8386, 0.9965], ["S", 0.3238, 0.8402, 0.1122], ["W", 0.8245, 0.5058, 0.0557], ["S", 0.491, 0.1736, 0.9968], ["S", 0.4891, 0.1722, 0.1117], ["W", 0.9902, 0.8385, 0.0554], ["S", 0.6575, 0.5082, 0.999], ["S", 0.6566, 0.5049, 0.1132], ["W", 0.9901, 0.3395, 0.0545], ["S", 0.6575, 0.0062, 0.9968], ["S", 0.6576, 0.0067, 0.1122], ["O", 0.1506, 0.7632, 0.5156], ["O", 0.1168, 0.1052, 0.8593], ["Ge", 0.9853, 0.7321, 0.811], ["O", 0.2716, 0.1571, 0.444], ["Ge", 0.4748, 0.1705, 0.5336], ["O", 0.0415, 0.3561, 0.8275], ["O", 0.7581, 0.1091, 0.3664], ["O", 0.6207, 0.2032, 0.8342], ["O", 0.507, 0.9705, 0.766], ["O", 0.5637, 0.6609, 0.7622], ["Ge", 0.7001, 0.4637, 0.4112], ["O", 0.6236, 0.1981, 0.2073], ["O", 0.3093, 0.4093, 0.4814], ["O", 0.5582, 0.6228, 0.5182], ["Ge", 0.3959, 0.9165, 0.3864], ["Ge", 0.9271, 0.994, 0.7434], ["O", 0.8226, 0.1592, 0.4645], ["O", 0.049, 0.1482, 0.5013], ["Ge", 0.6687, 0.5789, 0.7631], ["O", 0.1042, 0.2812, 0.2983], ["O", 0.0447, 0.1769, 0.7505], ["Ge", 0.0902, 0.0768, 0.45], ["O", 0.8792, 0.6308, 0.6289], ["Ge", 0.6109, 0.8016, 0.4109], ["O", 0.012, 0.5869, 0.8064], ["O", 0.3858, 0.4882, 0.6873], ["O", 0.8468, 0.7008, 0.7715], ["Ge", 0.8282, 0.0051, 0.6424], ["O", 0.4028, 0.7521, 0.6952], ["O", 0.5155, 0.3624, 0.4113], ["O", 0.0742, 0.1054, 0.2116], ["O", 0.6437, 0.0145, 0.2765], ["O", 0.0413, 0.1218, 0.3931], ["Ge", 0.6476, 0.352, 0.6799], ["O", 0.8636, 0.9384, 0.8028], ["Ge", 0.8113, 0.7329, 0.6042], ["Ge", 0.3467, 0.5036, 0.4261], ["Ge", 0.2267, 0.475, 0.836], ["O", 0.3407, 0.2595, 0.2257], ["O", 0.0532, 0.428, 0.4941], ["O", 0.0517, 0.4965, 0.6228], ["Ge", 0.913, 0.3207, 0.6221], ["O", 0.9083, 0.9105, 0.622], ["Ge", 0.9496, 0.953, 0.8589], ["Ge", 0.9609, 0.2461, 0.5063], ["O", 0.6969, 0.9571, 0.5974], ["Ge", 0.7428, 0.9883, 0.3221], ["O", 0.0192, 0.8932, 0.4572], ["O", 0.5534, 0.3626, 0.2888], ["O", 0.5098, 0.8817, 0.4197], ["O", 0.3348, 0.8269, 0.3301], ["Ge", 0.4319, 0.4478, 0.5285], ["Ge", 0.5802, 0.331, 0.8536], ["O", 0.7009, 0.408, 0.9012], ["Ge", 0.0415, 0.6452, 0.6414], ["O", 0.3705, 0.045, 0.2647], ["O", 0.7796, 0.314, 0.2979], ["O", 0.8312, 0.1933, 0.8977], ["O", 0.4955, 0.1255, 0.4737], ["O", 0.9553, 0.7946, 0.8668], ["O", 0.4041, 0.2445, 0.8715], ["O", 0.6051, 0.4572, 0.8102], ["Ge", 0.0895, 0.5714, 0.7516], ["Ge", 0.1073, 0.7968, 0.457], ["O", 0.0851, 0.6768, 0.7053], ["O", 0.0459, 0.9498, 0.7171], ["Ge", 0.0809, 0.5114, 0.4368], ["O", 0.1709, 0.8028, 0.6173], ["Ge", 0.9918, 0.7409, 0.2538], ["O", 0.2575, 0.8972, 0.4226], ["O", 0.5231, 0.6184, 0.4147], ["O", 0.6005, 0.1574, 0.5692], ["O", 0.74, 0.846, 0.4565], ["Ge", 0.9927, 0.1558, 0.2556], ["O", 0.0178, 0.6287, 0.4305], ["Ge", 0.2726, 0.2128, 0.8278], ["O", 0.0778, 0.8481, 0.3072], ["Ge", 0.3912, 0.2098, 0.2812], ["O", 0.5528, 0.0297, 0.6605], ["O", 0.4159, 0.8635, 0.5681], ["O", 0.5119, 0.3439, 0.5287], ["O", 0.9385, 0.8196, 0.2099], ["Ge", 0.7317, 0.1858, 0.2517], ["O", 0.465, 0.0981, 0.3739], ["O", 0.2621, 0.6044, 0.4267], ["Ge", 0.2461, 0.8753, 0.2876], ["O", 0.3004, 0.3786, 0.811], ["O", 0.1593, 0.7528, 0.2387], ["O", 0.5129, 0.3362, 0.6404], ["Ge", 0.2025, 0.9837, 0.7452], ["O", 0.5997, 0.2443, 0.7318], ["Ge", 0.4333, 0.1815, 0.4242], ["O", 0.7836, 0.9419, 0.7039], ["Ge", 0.5635, 0.9991, 0.5974], ["O", 0.1544, 0.8643, 0.794], ["O", 0.7623, 0.591, 0.4564], ["O", 0.3017, 0.9608, 0.7008], ["O", 0.8922, 0.2426, 0.5642], ["Ge", 0.4119, 0.6206, 0.7284], ["Ge", 0.7246, 0.7018, 0.4911], ["Ge", 0.8282, 0.2421, 0.4091], ["O", 0.2866, 0.4017, 0.3737], ["O", 0.2825, 0.5791, 0.8839], ["O", 0.8431, 0.5727, 0.2557], ["Ge", 0.1687, 0.2387, 0.351], ["O", 0.9875, 0.4008, 0.7295], ["O", 0.925, 0.188, 0.6552], ["O", 0.738, 0.33, 0.4228], ["O", 0.3046, 0.0477, 0.5552], ["Ge", 0.4381, 0.9243, 0.7063], ["O", 0.6778, 0.5129, 0.7058], ["O", 0.7902, 0.1496, 0.7758], ["O", 0.2565, 0.5766, 0.7694], ["O", 0.9991, 0.3759, 0.3927], ["O", 0.7704, 0.5401, 0.3539], ["Ge", 0.2593, 0.8704, 0.5624], ["O", 0.8906, 0.0061, 0.2917], ["Ge", 0.7358, 0.4465, 0.2991], ["Ge", 0.9673, 0.2707, 0.7715], ["O", 0.8404, 0.7457, 0.5405], ["O", 0.8494, 0.964, 0.9053], ["O", 0.7741, 0.3375, 0.6466], ["O", 0.8895, 0.213, 0.225], ["Ge", 0.6317, 0.1475, 0.7751], ["O", 0.6345, 0.6491, 0.6242], ["O", 0.668, 0.825, 0.3495], ["O", 0.3658, 0.4392, 0.5877], ["O", 0.2714, 0.1668, 0.3293], ["Ge", 0.4859, 0.4831, 0.6369], ["O", 0.3048, 0.1481, 0.7732], ["H", 0.5288, 0.1196, 0.2115], ["H", 0.1775, 0.1691, 0.2116], ["H", 0.9974, 0.9222, 0.2101], ["H", 0.4038, 0.3573, 0.2183], ["H", 0.7503, 0.1895, 0.8817], ["H", 0.8391, 0.0486, 0.901], ["H", 0.6894, 0.4774, 0.9194], ["H", 0.9113, 0.2665, 0.8799]]}, "structure_after_r2scan": {"lattice_angstrom": [[10.97, 0.0, 0.0], [-5.485, 9.5, 0.0], [0.0, 0.0, 27.109]], "sites_fractional": [["W", 0.1185, 0.6506, 0.0548], ["S", 0.7855, 0.3183, 0.9973], ["S", 0.7864, 0.3174, 0.1129], ["W", 0.2849, 0.9833, 0.0544], ["S", 0.9511, 0.6503, 0.9973], ["S", 0.9525, 0.6507, 0.1132], ["W", 0.1184, 0.1504, 0.0548], ["S", 0.7834, 0.8148, 0.998], ["S", 0.7849, 0.8181, 0.1133], ["W", 0.2849, 0.4845, 0.0548], ["S", 0.9525, 0.1514, 0.9974], ["S", 0.9517, 0.1508, 0.1124], ["W", 0.4517, 0.8175, 0.0548], ["S", 0.1186, 0.4842, 0.9967], ["S", 0.1185, 0.4842, 0.1129], ["W", 0.4509, 0.3166, 0.0552], ["S", 0.117, 0.9829, 0.9968], ["S", 0.1194, 0.984, 0.1124], ["W", 0.6176, 0.6509, 0.0559], ["S", 0.2851, 0.3175, 0.9969], ["S", 0.2843, 0.3176, 0.1126], ["W", 0.7852, 0.9838, 0.0548], ["S", 0.4523, 0.6509, 0.9971], ["S", 0.4504, 0.651, 0.1132], ["W", 0.619, 0.1512, 0.0549], ["S", 0.285, 0.8167, 0.9966], ["S", 0.2852, 0.8176, 0.1126], ["W", 0.7856, 0.484, 0.0556], ["S", 0.4524, 0.1512, 0.9969], ["S", 0.4506, 0.1491, 0.1125], ["W", 0.9511, 0.8167, 0.0554], ["S", 0.618, 0.4845, 0.9984], ["S", 0.6177, 0.4831, 0.1135], ["W", 0.9522, 0.318, 0.0548], ["S", 0.6189, 0.9844, 0.9969], ["S", 0.6186, 0.9843, 0.1128], ["O", 0.1597, 0.7719, 0.5162], ["O", 0.1314, 0.1123, 0.8581], ["Ge", 0.0008, 0.7334, 0.8127], ["O", 0.2795, 0.1616, 0.4468], ["Ge", 0.4884, 0.1789, 0.5339], ["O", 0.0551, 0.3599, 0.8263], ["O", 0.7652, 0.1077, 0.3696], ["O", 0.6413, 0.2174, 0.8334], ["O", 0.5218, 0.9798, 0.7653], ["O", 0.5798, 0.6669, 0.7614], ["Ge", 0.7049, 0.469, 0.4118], ["O", 0.6261, 0.2251, 0.2145], ["O", 0.3192, 0.4157, 0.4822], ["O", 0.5684, 0.6306, 0.5183], ["Ge", 0.4016, 0.9209, 0.386], ["Ge", 0.9395, 0.9957, 0.7439], ["O", 0.8285, 0.1682, 0.4659], ["O", 0.056, 0.1529, 0.5006], ["Ge", 0.6819, 0.582, 0.7622], ["O", 0.1062, 0.2874, 0.2994], ["O", 0.0575, 0.1788, 0.7492], ["Ge", 0.0977, 0.0816, 0.4495], ["O", 0.8986, 0.6411, 0.6255], ["Ge", 0.6162, 0.8067, 0.4101], ["O", 0.0243, 0.5865, 0.8061], ["O", 0.4018, 0.4965, 0.6869], ["O", 0.8567, 0.7001, 0.7756], ["Ge", 0.8401, 0.0102, 0.643], ["O", 0.4223, 0.7615, 0.6947], ["O", 0.5204, 0.3674, 0.4134], ["O", 0.0769, 0.1145, 0.2117], ["O", 0.6442, 0.0243, 0.2788], ["O", 0.0489, 0.1263, 0.3931], ["Ge", 0.6641, 0.3611, 0.6794], ["O", 0.879, 0.9419, 0.8034], ["Ge", 0.8266, 0.7417, 0.6033], ["Ge", 0.3545, 0.5074, 0.4262], ["Ge", 0.24, 0.4769, 0.8358], ["O", 0.3449, 0.2637, 0.2268], ["O", 0.061, 0.4342, 0.4949], ["O", 0.0673, 0.5022, 0.6227], ["Ge", 0.9276, 0.3271, 0.6229], ["O", 0.923, 0.919, 0.6215], ["Ge", 0.9663, 0.9576, 0.8597], ["Ge", 0.9697, 0.252, 0.5064], ["O", 0.7098, 0.962, 0.5975], ["Ge", 0.7462, 0.994, 0.3216], ["O", 0.0259, 0.8979, 0.4569], ["O", 0.5551, 0.369, 0.2942], ["O", 0.5139, 0.8848, 0.4201], ["O", 0.3341, 0.8281, 0.3311], ["Ge", 0.4438, 0.455, 0.5285], ["Ge", 0.5949, 0.3427, 0.8519], ["O", 0.7242, 0.4475, 0.8936], ["Ge", 0.0577, 0.6517, 0.6408], ["O", 0.3749, 0.0482, 0.2669], ["O", 0.7837, 0.322, 0.3019], ["O", 0.8394, 0.1899, 0.8957], ["O", 0.5046, 0.1317, 0.474], ["O", 0.9788, 0.8032, 0.8676], ["O", 0.4198, 0.2511, 0.8708], ["O", 0.5972, 0.4382, 0.8003], ["Ge", 0.1043, 0.5761, 0.7512], ["Ge", 0.1157, 0.8032, 0.4573], ["O", 0.0967, 0.6804, 0.7048], ["O", 0.0563, 0.9487, 0.7177], ["Ge", 0.0886, 0.5165, 0.4373], ["O", 0.193, 0.8072, 0.6176], ["Ge", 0.9926, 0.7476, 0.2544], ["O", 0.2673, 0.9051, 0.4241], ["O", 0.5304, 0.6234, 0.4146], ["O", 0.6163, 0.1653, 0.5681], ["O", 0.7468, 0.8513, 0.4553], ["Ge", 0.9957, 0.1646, 0.2555], ["O", 0.0265, 0.6346, 0.4313], ["Ge", 0.2879, 0.2176, 0.827], ["O", 0.0794, 0.8541, 0.3083], ["Ge", 0.3978, 0.2146, 0.2813], ["O", 0.5648, 0.0363, 0.6588], ["O", 0.432, 0.8716, 0.5653], ["O", 0.5256, 0.3526, 0.5294], ["O", 0.9345, 0.8249, 0.2121], ["Ge", 0.7333, 0.1963, 0.2543], ["O", 0.4708, 0.103, 0.3742], ["O", 0.2698, 0.6084, 0.4274], ["Ge", 0.2469, 0.8799, 0.2885], ["O", 0.3116, 0.381, 0.809], ["O", 0.1593, 0.7583, 0.2396], ["O", 0.5279, 0.3446, 0.6407], ["Ge", 0.2143, 0.9842, 0.7453], ["O", 0.6143, 0.2471, 0.7292], ["Ge", 0.4392, 0.1856, 0.4247], ["O", 0.7959, 0.9431, 0.7039], ["Ge", 0.5778, 0.0058, 0.596], ["O", 0.1688, 0.8604, 0.7923], ["O", 0.7691, 0.5933, 0.4583], ["O", 0.3142, 0.9647, 0.7001], ["O", 0.9083, 0.2461, 0.5657], ["Ge", 0.4274, 0.6284, 0.7284], ["Ge", 0.7339, 0.7095, 0.4906], ["Ge", 0.8341, 0.2475, 0.4094], ["O", 0.2916, 0.4052, 0.3744], ["O", 0.3, 0.5869, 0.882], ["O", 0.8448, 0.578, 0.2569], ["Ge", 0.1742, 0.2433, 0.3502], ["O", 0.0043, 0.4056, 0.7283], ["O", 0.934, 0.1925, 0.6566], ["O", 0.7434, 0.3353, 0.4222], ["O", 0.3198, 0.0557, 0.557], ["Ge", 0.453, 0.9322, 0.7057], ["O", 0.7037, 0.5258, 0.7042], ["O", 0.8044, 0.1553, 0.774], ["O", 0.2718, 0.5832, 0.768], ["O", 0.0056, 0.3807, 0.3936], ["O", 0.7749, 0.5495, 0.3555], ["Ge", 0.2746, 0.8779, 0.5619], ["O", 0.8939, 0.0133, 0.2914], ["Ge", 0.7386, 0.4542, 0.3006], ["Ge", 0.9824, 0.2746, 0.7704], ["O", 0.8519, 0.7572, 0.5395], ["O", 0.8644, 0.9638, 0.9062], ["O", 0.789, 0.3483, 0.6444], ["O", 0.8902, 0.2225, 0.2273], ["Ge", 0.6473, 0.1564, 0.7748], ["O", 0.6502, 0.6563, 0.6237], ["O", 0.6684, 0.8292, 0.3484], ["O", 0.3793, 0.4464, 0.5879], ["O", 0.2764, 0.1713, 0.3295], ["Ge", 0.5007, 0.4908, 0.6366], ["O", 0.3173, 0.1481, 0.7731], ["H", 0.5474, 0.139, 0.2021], ["H", 0.1805, 0.1761, 0.2111], ["H", 0.9966, 0.9269, 0.2098], ["H", 0.4147, 0.3553, 0.2148], ["H", 0.7608, 0.1891, 0.8791], ["H", 0.8508, 0.0466, 0.9021], ["H", 0.6903, 0.4776, 0.9216], ["H", 0.9221, 0.2682, 0.881]]}, "definitions": "The barrier for holes is the channel's valence edge less the insulator's, and that for electrons is the insulator's conduction edge less the channel's. By our own rule, the glass's valence edge passes over one filled level for every 20 anions, which in oxides usually puts it 0.2 to 0.7 eV under the highest, and with nitrogen can put it further. Its conduction edge passes over up to as many empty levels that are spread over fewer than ten atoms.", "run_times": ["r²SCAN and HSE06 on the channel in our DFT code, 2 runs (3 to 12 atoms): 22 to 28 s each on 16 vCPUs (AMD EPYC, Intel Xeon).", "melt, quench and vibrations of the glass with PET-MAD, 6 runs (114 atoms): 2,234 to 2,953 s each on 4 vCPUs (AMD EPYC).", "r²SCAN relaxation of the glass in our DFT code, 6 runs (114 atoms): 148 to 634 s each on 16 vCPUs (AMD EPYC, Intel Xeon).", "levels of the glass in our DFT code, once with HSE06 and twice with dielectric-dependent PBE0, 6 runs (114 atoms): 408 to 4,064 s each on 16 vCPUs (AMD EPYC, Intel Xeon).", "melt and quench of the film with PET-MAD, 16 runs (138 atoms): 2,166 to 3,931 s each on 4 vCPUs (AMD EPYC).", "relaxation of the sheet on the film with PET-MAD and D3, 16 runs (174 atoms): 243 to 944 s each on 4 vCPUs (AMD EPYC, Intel Xeon).", "r²SCAN+rVV10 relaxation of the stack in our DFT code, 16 runs (174 atoms): 64 to 378 s each on 16 vCPUs (AMD EPYC, Intel Xeon)."]}